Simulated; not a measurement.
{"material": "amorphous SiO₂/largely crystalline HfO₂ with an oxide layer of 50% Bi and 50% Rb", "family": "dipole layers between amorphous silica and largely crystalline hafnia", "design": {"dopant": "Rb", "codopant": "Bi", "share": 50}, "added_cations_1e14_per_cm2": {"Bi": 3.63, "Rb": 3.63}, "method": "Learned potentials made this structure. NEP89 quenched the two films, and PET-MAD relaxed them, and then, with every mass set to 25 u, melted the middle of the stack at 5000 K, held it at 3200 K for 4.5 ps, cooled it to 1400 K in 9 ps and then to 100 K, and relaxed it. r²SCAN at 500 eV (PAW, Γ point, dipole correction) then relaxed it for up to 12 steps, towards 0.12 eV/Å. Atoms tagged 0 stayed where the potentials put them, and those tagged 2 moved as one body. The undoped stacks' and crystalline oxides' values were calculated beforehand in the DFT code, with the same PAW files. A threshold shift is the vacuum step of a blank, which is the same stack with a layer of HfO₂, less this stack's.", "check_against_measurements": "This method missed its check: for six elements, differences between mean shifts were 0.32 V off, where 0.25 was allowed and predicting no change gives 0.44. That supports a large change's direction, and not its size. The other quantities are unchecked. No measured shift was compared for Bi. No measured shift was compared for Rb.", "limits": "There is no silicon channel, gate metal or fixed charge, and the layer was put at the interface by hand. The potentials have no explicit long-range electrostatics. PET-MAD's energies favour large dipoles more than r²SCAN's do, so it probably exaggerates differences between layers. The slab's free faces can set its gap. The melt's height is fixed by an assumed volume for each oxide, which the added thickness mostly repeats.", "note": "This is one small glass. Its step scatters from glass to glass by 0.6 to 1.2 V, depending on the layer, so only the mean of many is a prediction. A state's shares are as the DFT code divides it among the atoms, and another division would give other shares.", "zero_of_the_shifts": "The blank only adds HfO₂ to HfO₂, which should shift nothing, yet its vacuum step lies 0.26 ± 0.05 V from that of the stack with no layer, for an unknown cause. So the zero of these shifts is unsure by about that much, and those from the blank were mostly more negative than the measured ones.", "threshold_shift_of_all_cells_V": {"mean": -1.422, "standard_error": 0.084, "cells": 125, "mean_from_the_stack_with_no_layer": -1.171}, "r2SCAN": {"vacuum_step_hafnia_less_silica_eV": 0.137, "slab_gap_eV": 3.705, "highest_filled_state_shares": {"O": 0.88, "Si": 0.0, "Hf": 0.05, "Bi": 0.08, "Rb": 0.0}, "lowest_empty_state_shares": {"O": 0.45, "Si": 0.09, "Hf": 0.04, "Bi": 0.36, "Rb": 0.07}, "threshold_shift_V": -1.962, "largest_force_left_eV_per_angstrom": 0.081, "dopants": {"Bi": {"effective_coordination_number": 4.24, "oxygen_bond_angstrom": 2.203, "share_of_its_oxygens_on_Si": 0.25, "share_of_its_oxygens_on_Hf": 0.75}, "Rb": {"effective_coordination_number": 4.61, "oxygen_bond_angstrom": 2.891, "share_of_its_oxygens_on_Si": 0.62, "share_of_its_oxygens_on_Hf": 0.38}}, "Si_O_Si_bridges": 45, "oxygens_on_one_Si": 6, "O_O_bonds": 0}, "structure_from_the_learned_potentials": {"cell_angstrom": [10.5, 10.5, 30.0], "elements": "O Si O O O O O O Si Si O O O Si O O O Si O O Si O O O Si Si O Si Si Si Si O O O O O O Si Si O Si O Si O O O O O Si Si O O O Si O O O Si O O Si O Si O O Si Si O O O O O Hf O O O Hf O O O O O O O O O Hf O Hf O O O O O O O Hf O O O O O Hf O Hf O O O Hf O Hf Hf Hf O O O Hf O Hf Hf O O O Hf Hf O Hf O Hf O O Hf O O O Hf O Hf Hf Hf O Hf O O Bi Rb Bi O O O O Bi O Rb O O O Rb Bi Rb", "tags": "1100001100011111010100011011000110001000100101011100010010010101011010002121112222112222121221221112211112122222121211112112212221221111121221111111111111111111", "positions_angstrom": [[0.654, 4.16, 12.212], [0.718, 1.22, 9.54], [7.84, 9.416, 5.943], [8.157, 5.403, 7.732], [1.144, 0.239, 6.189], [3.814, 4.537, 5.93], [5.373, 9.672, 13.635], [6.641, 0.763, 10.05], [5.002, 1.686, 6.465], [2.759, 5.348, 6.892], [5.724, 2.92, 5.719], [1.29, 1.672, 12.942], [4.9, 9.057, 10.485], [4.084, 0.145, 13.31], [7.094, 8.351, 10.1], [5.957, 7.45, 12.35], [7.448, 3.324, 9.24], [9.916, 3.554, 11.267], [1.737, 1.59, 8.311], [2.672, 9.905, 12.89], [8.158, 5.497, 6.104], [0.932, 2.723, 5.991], [3.029, 6.828, 6.311], [9.411, 4.76, 10.171], [9.437, 8.736, 12.155], [9.995, 9.21, 8.995], [9.789, 8.666, 10.507], [1.842, 3.224, 12.858], [6.322, 9.556, 6.509], [4.019, 7.942, 6.927], [8.679, 4.283, 8.782], [5.333, 6.115, 10.274], [0.21, 2.516, 10.299], [1.177, 5.092, 6.791], [6.14, 9.698, 8.126], [0.122, 8.522, 5.946], [7.892, 9.325, 12.601], [4.744, 5.787, 8.789], [5.435, 4.437, 6.174], [9.903, 0.354, 9.044], [5.759, 7.648, 10.765], [5.652, 0.36, 5.848], [0.051, 3.935, 6.569], [5.343, 3.294, 13.2], [9.838, 3.474, 7.964], [5.259, 2.981, 10.45], [8.956, 8.503, 7.982], [1.51, 0.306, 10.652], [1.351, 0.199, 12.268], [6.234, 2.238, 9.394], [4.578, 7.365, 8.363], [5.369, 8.294, 6.095], [9.338, 4.465, 5.615], [6.596, 8.605, 13.336], [8.583, 6.984, 5.704], [2.973, 9.179, 6.836], [8.741, 3.031, 12.13], [1.333, 9.26, 6.793], [5.412, 1.902, 8.01], [3.065, 3.288, 11.768], [9.041, 8.372, 6.36], [4.523, 1.089, 12.08], [1.845, 1.586, 6.692], [9.666, 7.342, 12.815], [5.596, 4.886, 7.736], [4.583, 2.717, 11.906], [6.227, 9.727, 9.706], [3.397, 1.702, 6.282], [10.476, 9.933, 12.666], [3.217, 5.222, 8.475], [0.969, 8.95, 8.35], [6.674, 5.241, 5.475], [6.487, 7.803, 24.099], [5.903, 1.723, 16.12], [10.443, 6.065, 24.472], [1.704, 7.748, 18.805], [8.081, 9.523, 19.209], [6.634, 2.582, 20.482], [2.385, 9.561, 24.519], [5.19, 9.552, 24.468], [2.704, 4.305, 22.695], [10.484, 4.316, 22.509], [4.087, 9.551, 20.814], [6.894, 7.825, 18.934], [2.386, 6.055, 24.513], [7.96, 0.806, 22.708], [6.486, 0.804, 24.095], [7.632, 9.557, 24.525], [0.249, 4.3, 20.363], [10.491, 0.808, 22.512], [8.043, 6.358, 16.946], [10.436, 2.568, 24.463], [2.71, 0.806, 22.704], [9.471, 0.532, 18.784], [5.241, 7.798, 22.51], [7.962, 7.81, 22.714], [2.918, 9.432, 19.139], [1.375, 2.473, 20.409], [6.833, 4.512, 18.706], [5.233, 4.302, 22.503], [2.38, 2.56, 24.514], [4.189, 7.711, 18.912], [5.546, 0.846, 20.454], [9.349, 9.522, 20.876], [2.9, 2.653, 19.055], [10.492, 7.822, 22.519], [2.373, 3.666, 14.295], [7.956, 4.312, 22.702], [3.824, 6.055, 22.986], [7.627, 2.557, 24.514], [9.074, 6.06, 22.998], [1.236, 4.309, 24.092], [2.81, 6.053, 19.334], [5.239, 0.799, 22.507], [9.387, 2.551, 20.764], [5.189, 6.048, 24.464], [5.554, 7.793, 20.438], [6.643, 9.589, 20.715], [0.222, 7.816, 20.359], [8.102, 6.109, 19.059], [5.185, 2.556, 24.461], [1.37, 6.07, 20.722], [6.638, 6.049, 20.661], [1.242, 7.81, 24.102], [1.237, 0.809, 24.097], [4.153, 4.396, 18.839], [3.826, 9.556, 22.991], [7.632, 6.054, 24.523], [9.07, 2.561, 22.989], [4.097, 6.039, 20.888], [10.442, 9.568, 24.483], [3.82, 2.556, 22.984], [4.089, 2.56, 20.79], [4.323, 0.817, 18.844], [9.422, 7.923, 18.792], [5.594, 0.193, 17.186], [9.486, 4.51, 18.846], [6.482, 4.305, 24.091], [0.229, 0.753, 20.303], [9.078, 9.561, 23.003], [2.71, 7.808, 22.707], [5.544, 4.346, 20.337], [1.707, 4.375, 18.847], [9.351, 6.145, 20.816], [8.627, 8.067, 16.059], [7.696, 1.419, 13.82], [2.086, 0.582, 16.36], [7.245, 9.477, 16.924], [3.004, 2.344, 16.93], [6.788, 0.637, 18.76], [6.996, 7.812, 14.661], [4.311, 3.136, 15.253], [1.389, 9.564, 20.537], [5.327, 6.561, 16.634], [3.738, 1.046, 14.633], [1.755, 0.673, 18.579], [3.644, 9.767, 16.982], [7.73, 5.313, 13.109], [8.148, 2.692, 18.863], [1.286, 6.577, 11.01]]}, "structure_after_r2SCAN": {"cell_angstrom": [10.5, 10.5, 30.0], "elements": "O Si O O O O O O Si Si O O O Si O O O Si O O Si O O O Si Si O Si Si Si Si O O O O O O Si Si O Si O Si O O O O O Si Si O O O Si O O O Si O O Si O Si O O Si Si O O O O O Hf O O O Hf O O O O O O O O O Hf O Hf O O O O O O O Hf O O O O O Hf O Hf O O O Hf O Hf Hf Hf O O O Hf O Hf Hf O O O Hf Hf O Hf O Hf O O Hf O O O Hf O Hf Hf Hf O Hf O O Bi Rb Bi O O O O Bi O Rb O O O Rb Bi Rb", "tags": "1100001100011111010100011011000110001000100101011100010010010101011010002121112222112222121221221112211112122222121211112112212221221111121221111111111111111111", "positions_angstrom": [[0.662, 4.227, 12.16], [0.702, 1.246, 9.544], [7.84, 9.416, 5.943], [8.157, 5.403, 7.732], [1.144, 0.239, 6.189], [3.814, 4.537, 5.93], [5.398, 9.75, 13.532], [6.641, 0.767, 10.041], [5.002, 1.686, 6.465], [2.759, 5.348, 6.892], [5.724, 2.92, 5.719], [1.29, 1.749, 12.918], [4.918, 9.038, 10.491], [4.116, 0.243, 13.249], [7.113, 8.349, 10.076], [6.026, 7.465, 12.357], [7.448, 3.324, 9.24], [9.899, 3.624, 11.258], [1.737, 1.59, 8.311], [2.689, 9.989, 12.889], [8.158, 5.497, 6.104], [0.932, 2.723, 5.991], [3.029, 6.828, 6.311], [9.417, 4.803, 10.14], [9.461, 8.8, 12.147], [9.995, 9.21, 8.995], [9.816, 8.675, 10.508], [1.854, 3.296, 12.802], [6.322, 9.556, 6.509], [4.019, 7.942, 6.927], [8.679, 4.283, 8.782], [5.333, 6.123, 10.273], [0.141, 2.522, 10.305], [1.177, 5.092, 6.791], [6.14, 9.698, 8.126], [0.122, 8.522, 5.946], [7.915, 9.398, 12.514], [4.744, 5.787, 8.789], [5.435, 4.437, 6.174], [9.903, 0.354, 9.044], [5.799, 7.638, 10.772], [5.652, 0.36, 5.848], [0.051, 3.935, 6.569], [5.357, 3.376, 13.089], [9.838, 3.474, 7.964], [5.235, 3.031, 10.37], [8.956, 8.503, 7.982], [1.53, 0.358, 10.644], [1.371, 0.271, 12.262], [6.234, 2.242, 9.384], [4.578, 7.365, 8.363], [5.369, 8.294, 6.095], [9.338, 4.465, 5.615], [6.635, 8.687, 13.288], [8.583, 6.984, 5.704], [2.973, 9.179, 6.836], [8.722, 3.168, 12.16], [1.333, 9.26, 6.793], [5.412, 1.902, 8.01], [3.053, 3.344, 11.688], [9.041, 8.372, 6.36], [4.507, 1.149, 11.976], [1.845, 1.586, 6.692], [9.7, 7.429, 12.852], [5.596, 4.886, 7.736], [4.574, 2.778, 11.828], [6.229, 9.723, 9.707], [3.397, 1.702, 6.282], [10.493, 10.005, 12.646], [3.217, 5.222, 8.475], [0.969, 8.95, 8.35], [6.674, 5.241, 5.475], [6.644, 8.08, 23.967], [5.969, 1.957, 16.006], [10.6, 6.342, 24.341], [1.843, 8.018, 18.684], [8.228, 9.801, 19.092], [6.796, 2.858, 20.345], [2.542, 9.838, 24.388], [5.346, 9.829, 24.337], [2.86, 4.583, 22.564], [10.641, 4.594, 22.377], [4.252, 9.834, 20.684], [7.036, 8.101, 18.786], [2.542, 6.332, 24.382], [8.116, 1.084, 22.576], [6.642, 1.081, 23.964], [7.788, 9.834, 24.394], [0.401, 4.574, 20.234], [10.647, 1.085, 22.38], [8.207, 6.565, 16.811], [10.592, 2.845, 24.331], [2.866, 1.083, 22.573], [9.611, 0.805, 18.664], [5.397, 8.075, 22.379], [8.119, 8.088, 22.583], [3.062, 9.695, 19.045], [1.532, 2.744, 20.281], [6.976, 4.788, 18.579], [5.39, 4.58, 22.371], [2.536, 2.837, 24.383], [4.331, 7.991, 18.797], [5.694, 1.121, 20.333], [9.504, 9.786, 20.738], [3.046, 2.93, 18.938], [10.649, 8.099, 22.388], [2.398, 3.776, 14.215], [8.113, 4.589, 22.571], [3.98, 6.332, 22.854], [7.783, 2.834, 24.382], [9.231, 6.338, 22.867], [1.392, 4.586, 23.961], [2.949, 6.326, 19.219], [5.395, 1.076, 22.376], [9.54, 2.825, 20.618], [5.345, 6.325, 24.333], [5.709, 8.069, 20.315], [6.804, 9.862, 20.595], [0.366, 8.09, 20.226], [8.247, 6.376, 18.945], [5.341, 2.833, 24.33], [1.522, 6.346, 20.601], [6.798, 6.326, 20.535], [1.398, 8.088, 23.971], [1.393, 1.087, 23.965], [4.298, 4.656, 18.695], [3.982, 9.833, 22.859], [7.788, 6.331, 24.392], [9.226, 2.838, 22.857], [4.256, 6.305, 20.748], [10.598, 9.846, 24.352], [3.977, 2.834, 22.853], [4.249, 2.838, 20.652], [4.453, 1.088, 18.715], [9.566, 8.206, 18.625], [5.714, 0.424, 17.084], [9.627, 4.78, 18.726], [6.638, 4.582, 23.959], [0.379, 1.023, 20.181], [9.235, 9.838, 22.871], [2.867, 8.086, 22.576], [5.691, 4.622, 20.209], [1.846, 4.649, 18.722], [9.503, 6.435, 20.674], [8.765, 8.307, 15.986], [7.783, 1.467, 13.828], [2.182, 0.803, 16.279], [7.396, 9.763, 16.769], [3.087, 2.59, 16.808], [6.92, 0.897, 18.63], [7.08, 7.986, 14.638], [4.385, 3.331, 15.143], [1.543, 9.831, 20.429], [5.478, 6.759, 16.607], [3.809, 1.2, 14.531], [1.884, 0.926, 18.47], [3.763, 10.014, 16.878], [7.928, 5.364, 13.539], [8.3, 2.959, 18.723], [1.403, 6.681, 11.162]]}, "run_times": ["melt and quench of 2 cells with the learned potential PET-MAD, 64 runs (160 atoms): 1,852 to 6,949 s each on 4 vCPUs (AMD EPYC, Intel Xeon).", "r²SCAN relaxation, 125 runs (160 atoms): 99 to 931 s each on 16 vCPUs (AMD EPYC, Intel Xeon).", "HSE06 single point, 3 runs (160 atoms): 389 to 431 s each on 16 vCPUs (AMD EPYC)."]}